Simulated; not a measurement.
{"formula": "CaNi4Ga4", "space_group": "P4_2/nmc", "property": "plasma frequency and Fermi velocity", "method": {"name": "r²SCAN", "program": "The DFT code and BoltzTraP2 26.3.1", "known_error": "In our tests on 28 metals, its plasma frequencies missed the measured ones by 13% in the median and were mostly too high, most of all in the magnets Fe and FeSn, at 1.7 and 2.6 times the measured."}, "notes": ["BoltzTraP2 interpolated the bands from 1248 irreducible k-points. The sums over the Fermi surface are at 300 K, without spin–orbit coupling. The plasma frequency is Drude's, unscreened. All electrons are taken to have one mean free path λ, which isn't calculated. Correlations that make electrons heavier are left out."], "values": {"plasma_frequency_eV": 4.18, "rms_fermi_velocity_1e5_m_per_s": 4.01, "resistivity_times_mean_free_path_1e-16_ohm_m2": 12.5, "lowest_plasma_frequency_eV": 3.98, "highest_plasma_frequency_eV": 4.57, "resistivity_times_mean_free_path_along_best_axis_1e-16_ohm_m2": 12.3, "resistivity_times_mean_free_path_along_worst_axis_1e-16_ohm_m2": 12.6}, "structure": {"origin_choice": 2, "cell": {"a": 5.602, "c": 8.396}, "sites": [["Ca", "2a", 0.75, 0.25, 0.75], ["Ni", "8g", 0.25, 0.0273, 0.6568], ["Ga", "8g", 0.25, 0.0304, 0.9447]], "relaxed_in": "r²SCAN", "starting_structure": "a calculated one from the Alexandria database"}, "ground_state": {"method": "r²SCAN", "program": "dft", "energy_above_hull_meV_per_atom": 84, "magnetic_order": "none"}, "notes_on_the_results": {"notes": ["The plasma frequency is 3.98 eV in the ab plane and 4.57 along c, with a root mean square of 4.18. On their own k-mesh, these sums have 0.61 states per eV and atom at the Fermi level.", "The resistivity times λ is 12.6 × 10⁻¹⁶ Ω m² in the ab plane and 12.3 along c, with a harmonic mean of 12.5."]}, "run_times": {"this_property": ["r²SCAN single point with band energies, 10 runs (18 atoms, 245 k-points): from 21 s (bands at 40 k-points) to 1.7 min (bands at 624 k-points) on 16 vCPUs (Intel Xeon), summing to 11 min.", "BoltzTraP2, band interpolation and Boltzmann transport, 5 runs (18 atoms, 10 bands): from 3 s (40 irreducible k-points) to 14 s (1,248 irreducible k-points) on 4 vCPUs (AMD EPYC), summing to 31 s.", "Together these used 2.9 vCPU-hours."]}}